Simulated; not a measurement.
{"formula": "BaSn", "space_group": "Cmcm", "property": "vacancy", "of": {"defect": "Sn vacancy", "charge": 0}, "method": {"name": "r²SCAN supercell, relaxed in a fixed cell", "program": "dft", "known_error": "In 25 pure metals the vacancy's energy was 0.3 eV from the measured one on average and up to 1.1 eV off; no alloy or metallic compound was checked, and of magnetic compounds only two oxides, whose O vacancies were 0.3 and 0.9 eV too high."}, "notes": ["It is in a supercell of 48 atoms that repeats every 12.6 Å.", "Its cell was run without spin, so no moment was looked for.", "In the compound the chemical potential of Sn is at most its element's, and wherever it is lower, the vacancy costs less by as much.", "The values leave out spin–orbit coupling."], "structure": {"cell": {"a": 5.374, "b": 12.63, "c": 4.708}, "sites": [["Ba", "4c", 0, 0.1344, 0.25], ["Sn", "4c", 0, 0.4274, 0.25]], "relaxed_in": "r²SCAN", "starting_structure": "a measured one from the Crystallography Open Database"}, "values": {"formation_energy_with_its_atom_put_in_its_element_eV": 1.93, "the_same_with_no_atom_moved_eV": 2.11, "element_as": "grey Sn (space group Fd-3m)", "change_of_net_moment_muB": null}, "ground_state": {"method": "r²SCAN", "program": "dft", "energy_above_hull_meV_per_atom": 0, "magnetic_order": "none"}, "notes_on_the_results": {"notes": ["Relaxing moves the nearest atoms: 2 Sn by 0.08 Å inwards.", "A learned potential (PET-OMat) gave DFT its first guess, and found no other low minimum by pushing the atoms around this vacancy."]}, "run_times": {"this_property": ["The learned potential PET-OMat, relaxations of a supercell with a vacancy (47 atoms, 1 defect position): 22 s on 16 vCPUs (AMD EPYC).", "r²SCAN relaxation in a fixed cell, 2 runs (16 k-points, 4 steps): 35 s (48 atoms) and 51 s (47 atoms) on 16 vCPUs (AMD EPYC).", "r²SCAN single point, 2 runs (4 atoms): 8 s (192 k-points) and 18 s (900 k-points) on 4 vCPUs (AMD EPYC).", "r²SCAN single point, 2 runs (47 atoms): 27 s (16 k-points) and 95 s (75 k-points) on 16 vCPUs (AMD EPYC).", "Together these used 63 vCPU-minutes.", "Its runs, timed or not, include those on the perfect crystal, but not any shared ones behind its element's energy."]}}